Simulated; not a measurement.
{"formula": "TiSn2V2S6", "space_group": "C2/m", "property": "Bader charges", "method": {"name": "r²SCAN, with Bader's analysis of the density", "program": "our DFT code", "known_error": "In our tests on over 100 crystals, our DFT code's and VASP's mean charges of an element differed by 0.01 e in the median, and by about 0.3 e at most, in perchlorates, where our DFT code's match a calculation with all the electrons."}, "notes": ["A Bader charge is not an oxidation state: in a salt it's usually smaller, and in an alloy it also counts how the atoms share the space.", "Our own script averages the atoms' charges, and gives any maximum of the density on a bond between two like atoms of a non-metal or metalloid to those atoms.", "Electrons between the atoms, as in an electride, count as an atom's unless the density has a maximum there.", "The values leave out spin–orbit coupling.", "The remaining notes are on the crystal's structure and ground state.", "Without a U, r²SCAN can turn an insulating sulfide or selenide with moments into a metal, as r²SCAN did GaV₄S₈ in our tests, though most such metals had no gap in HSE06 either.", "r²SCAN can give a metal moments that are too large, or that the real one lacks, and can choose the wrong order."], "caution": "The crystal's structure or ground state is in some doubt; see the notes after the results.", "values": {"mean_charges_e": {"Ti": 1.84, "Sn": 0.8, "V": 1.48, "S": -1.07}, "mean_basin_volumes_Å3": {"Ti": 8.8, "Sn": 26.9, "V": 9.7, "S": 24.6}}, "structure": {"cell": {"a": 6.036, "b": 10.342, "c": 7.694, "beta": 104.84}, "sites": [["Ti", "2a", 0, 0, 0], ["Sn", "4h", 0, 0.287, 0.5], ["V", "4g", 0, 0.3465, 0], ["S", "4i", 0.3921, 0, 0.1977], ["S", "8j", 0.1057, 0.1673, 0.8187]], "relaxed_in": "r²SCAN", "starting_structure": "a calculated one from the Alexandria database"}, "ground_state": {"method": "r²SCAN", "program": "our DFT code", "energy_above_hull_meV_per_atom": 82, "magnetic_order": "antiferromagnetic"}, "notes_on_the_results": {"notes": ["The remaining notes are on the crystal's structure and ground state.", "In its magnetic order, a distortion strains the crystal by up to 0.6% and shifts atoms by up to 0.03 Å, which is averaged out in the structure that is given."]}, "run_times": {"this_property": ["Our DFT code, r²SCAN single point with Bader charges (22 atoms, 224 k-points, spin-polarised): 2.6 min on 16 vCPUs (AMD EPYC)."]}}